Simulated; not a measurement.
{"formula": "Ca8Ga2Si", "space_group": "C2/m", "property": "magnetic ground state among collinear orders", "method": {"name": "r²SCAN", "program": "dft", "known_error": "On metals with no moment on V to Ni or in an f shell in our tests, it told rightly whether a magnet has a net moment or is an antiferromagnet in 4 of 7, gave moments to 7 of 18 that have no magnetic order, and made weak magnets' moments several times too large. Its competing phases and elements may have used any of our builds. Put on one zero, their energies agreed within 0.13 meV per atom in nine of ten, but about one magnetic run in fifty ended in another state."}, "notes": ["The moments are spins alone, and a site's is that within a sphere whose radius is about 0.4 of its atom's shortest bond.", "A label such as Ca1 counts that element's sites, in the structure's order.", "The polarisation is averaged over about 0.1 eV."], "caution": "Some of these results are doubtful; see the notes after them.", "values": {"magnetic_order": "ferromagnetic", "kind_of_order_is_decided_in_this_method": true, "net_moment_μB_per_formula_unit": 1.81, "magnetisation_T": 0.063, "site_moments_μB": {"Ca1": 0.1, "Ca2": 0.05, "Ca3": 0.07, "Ca4": 0.07, "Ga": -0.04, "Si": -0.07}, "spin_polarisation_at_fermi_level_percent": 64, "list_of_orders": [{"order": "parallel spins", "energy_meV_per_magnetic_atom": 0}, {"order": "no moments", "energy_meV_per_magnetic_atom": 11.3}]}, "structure": {"cell": {"a": 18.584, "b": 5.221, "c": 7.268, "beta": 109.15}, "sites": [["Ca", "4i", 0.0951, 0, 0.4373], ["Ca", "4i", 0.1645, 0, 0.9594], ["Ca", "4i", 0.2919, 0, 0.6886], ["Ca", "4i", 0.4714, 0, 0.2066], ["Ga", "4i", 0.3201, 0, 0.3002], ["Si", "2a", 0, 0, 0]], "relaxed_in": "r²SCAN", "starting_structure": "a calculated one from the Alexandria database"}, "ground_state": {"method": "r²SCAN", "program": "dft", "energy_above_hull_meV_per_atom": 40}, "notes_on_the_results": {"notes": ["By their coarse meshes of k-points, the list's energies can be several meV off.", "DFT often gives a metal weak moments that the real one lacks, so this one's may not be real.", "This is the lowest state found from seven collinear starts. The list's distances and energies, per magnetic atom, are from rougher runs with fewer k-points, on the structure relaxed from parallel spins. With the full k-points, and relaxed only where that promised a gain, the best other state lies 10.6 meV per magnetic atom higher. The atoms that count as magnetic here are 3/4 of the Ca and all of the Si.", "It isn't a half-metal: the minority spin has a gap of 0.34 eV, but the Fermi level lies 0.27 eV above it."]}}